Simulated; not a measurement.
{"formula": "YSF", "space_group": "P4/nmm", "property": "infrared spectrum", "method": {"name": "r²SCAN, from the harmonic vibrations at Γ and the Born charges", "program": "dft", "known_error": "In our tests of r²SCAN on 200 measured infrared and Raman lines of 41 crystals, half of the frequencies were within 1.6% and nine in ten within 7%, soft ones worst, but no intensity was compared with a measurement."}, "notes": ["By symmetry, the optical modes are 2A1g + B1g + 3Eg, seen in Raman spectra alone; and 2A2u + 2Eu, seen in infrared spectra alone.", "The lines are at their harmonic, transverse frequencies. Stability away from Γ wasn't calculated. Intensities are areas, averaged over directions and for a mole of the formula as it's written. A relative one has the largest as 100, and is null where symmetry forbids the line. Brackets give the direction of the field that is absorbed. Only the main shares of the kinetic energy are given. A line with no motion named may still stretch bonds.", "The remaining notes are on the crystal's structure and ground state.", "The gap in r²SCAN is typically 20 to 30% too narrow, by our tests."], "caution": "The crystal's structure or ground state is in some doubt; see the notes after the results.", "structure": {"origin_choice": 2, "cell": {"a": 3.777, "c": 6.822}, "sites": [["Y", "2c", 0.25, 0.25, 0.227], ["S", "2c", 0.25, 0.25, 0.6457], ["F", "2a", 0.75, 0.25, 0]], "relaxed_in": "r²SCAN", "starting_structure": "a calculated one from the Materials Project"}, "values": {"infrared_active_lines": 4, "strongest_line_cm-1": 226, "its_intensity_km_per_mol": 697, "total_intensity_km_per_mol": 1436, "highest_polar_longitudinal_frequency_cm-1": 436, "lines": [{"frequency_cm-1": 113, "symmetry": "Eg", "relative_intensity": null, "raman_active": true, "kinetic_energy": "Y 91%"}, {"frequency_cm-1": 202, "symmetry": "Eu (⊥ c)", "relative_intensity": 37, "raman_active": false, "kinetic_energy": "F 86%", "motion": "stretches Y–F"}, {"frequency_cm-1": 210, "symmetry": "A2u (∥ c)", "relative_intensity": 56, "raman_active": false, "kinetic_energy": "S 44%, Y 36%, F 19%", "motion": "stretches Y–F"}, {"frequency_cm-1": 211, "symmetry": "A1g", "relative_intensity": null, "raman_active": true, "kinetic_energy": "Y 96%"}, {"frequency_cm-1": 226, "symmetry": "Eu (⊥ c)", "relative_intensity": 100, "raman_active": false, "kinetic_energy": "S 75%, Y 25%"}, {"frequency_cm-1": 268, "symmetry": "Eg", "relative_intensity": null, "raman_active": true, "kinetic_energy": "S 88%"}, {"frequency_cm-1": 273, "symmetry": "B1g", "relative_intensity": null, "raman_active": true, "kinetic_energy": "F 100%", "motion": "stretches Y–F"}, {"frequency_cm-1": 287, "symmetry": "A1g", "relative_intensity": null, "raman_active": true, "kinetic_energy": "S 96%"}, {"frequency_cm-1": 331, "symmetry": "Eg", "relative_intensity": null, "raman_active": true, "kinetic_energy": "F 96%", "motion": "stretches Y–F"}, {"frequency_cm-1": 367, "symmetry": "A2u (∥ c)", "relative_intensity": 13, "raman_active": false, "kinetic_energy": "F 67%, S 33%", "motion": "stretches Y–F"}]}, "ground_state": {"method": "r²SCAN", "program": "dft", "energy_above_hull_meV_per_atom": 0, "magnetic_order": "none"}, "notes_on_the_results": {"notes": ["The Born charges, as means over directions and each element's atoms, are 3.89 for Y, −2.23 for S and −1.65 for F.", "The remaining notes are on the crystal's structure and ground state.", "Only estimates put some other structures of this formula higher, so one may still be lower. They rest partly on a stored DFT result in the DFT code's r²SCAN, and partly on a structure that a learned potential relaxed, and DFT didn't."]}, "run_times": {"this_property": ["r²SCAN DFPT Γ-point phonons, permittivity and Born charges with their ground state (6 atoms, 150 k-points, further k-points of its own for the field's response): 30 s on 4 vCPUs (AMD EPYC)."]}}